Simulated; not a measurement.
{"formula": "Sc3Zr5N8", "space_group": "R-3m", "property": "electron–phonon coupling and superconductivity", "method": {"name": "Harmonic phonons and their coupling to the electrons by linear response in r²SCAN, without spin–orbit coupling, and then the isotropic Eliashberg equations, with an assumed μ* of 0.13, the conventional value (arXiv:cond-mat/9604124), which we take at the phonons' root mean square energy", "program": "dft", "known_error": "In our tests on 39 superconductors it gave 0.3 to 5.5 times the measured transition temperature, and typically 1.3 times, on 20 its λ was typically 1.5 times the value inferred from experiment, and a few metals that hardly superconduct, or don't, got transitions of up to 12 K."}, "notes": ["The mesh of phonons stands for a supercell 11 Å wide. The electrons' smearing of 0.4 eV, with which the phonons were calculated, can hide a weak charge-density wave. For the sums over the Fermi surface, the phonons and their coupling were interpolated onto a much denser mesh.", "Our own script gets the gap at 0 K, which is Δ and not 2Δ, from the isotropic transition by Mitrović's fit, the coherence length from that gap, and the penetration depth from λ and the plasma energy, as means over directions for a crystal without defects."], "caution": "Some of these results are doubtful; see the notes after them.", "structure": {"cell": {"a": 6.433, "c": 15.79}, "sites": [["Sc", "9d", 0.5, 0, 0.5], ["Zr", "3a", 0, 0, 0], ["Zr", "3b", 0, 0, 0.5], ["Zr", "9e", 0.5, 0, 0], ["N", "6c", 0, 0, 0.2498], ["N", "18h", 0.1661, 0.8339, 0.084]], "relaxed_in": "r²SCAN", "starting_structure": "a calculated one from the Alexandria database"}, "values": {"electron_phonon_coupling_lambda": 0.61, "lambda_by_the_element_that_moves": {"Sc": 0.11, "Zr": 0.26, "N": 0.24}, "three_lowest_branches_share_of_lambda_percent": 9, "most_strongly_coupled_share_of_the_zone_that_gives_half_of_lambda_percent": 41, "superconducting_temperature_K": 6.3, "superconducting_temperature_at_other_mu_star_K": {"0.10": 9.2, "0.16": 4.0}, "superconducting_temperature_anisotropic_K": 6.7, "superconducting_temperature_by_mcmillans_formula_K": 7.0, "superconducting_temperature_by_allen_and_dynes_formula_K": 7.2, "superconducting_gap_meV": 0.96, "gap_spread_percent": 42, "london_penetration_depth_nm": 38, "coherence_length_nm": 120, "sommerfeld_coefficient_with_phonon_enhancement_mJ_per_K2_per_mol_of_formula_units": 16, "states_of_both_spins_at_fermi_level_per_eV_per_atom": 0.27, "plasma_energy_eV": 6.6, "root_mean_square_fermi_speed_1e6_m_per_s": 0.85, "coupling_weighted_logarithmic_mean_phonon_energy_meV": 36, "coupling_weighted_root_mean_square_phonon_energy_meV": 43, "lambda_times_mean_square_phonon_energy_meV2": 1100, "phonon_energy_below_which_half_of_lambda_lies_meV": 34, "highest_phonon_energy_meV": 69}, "ground_state": {"method": "r²SCAN", "program": "dft", "energy_above_hull_meV_per_atom": 7, "magnetic_order": "none"}, "notes_on_the_results": {"notes": ["The anisotropic transition temperature is from equations that let the gap vary over the Fermi surface, and follow the density of states away from the Fermi level. At a quarter of that temperature, the middle 90% of the states at the Fermi level have gaps of 0.74 to 1.15 meV, a spread of 42% of their mean.", "With an eighth of the points on the mesh for the Fermi surface, λ comes out 1% lower, and the transition 0.2 K lower. The full mesh's density of states is within 3% of the converged one. The phonons' own mesh wasn't refined. The phonons were calculated directly at none of the wavevectors that would double the primitive cell, so an instability there could be missed."]}, "run_times": {"this_property": ["r²SCAN single point, 2 runs (16 atoms): 10 s (4×4×4 k-mesh) and 11 s (8×8×8 k-mesh) on 4 vCPUs (Intel Xeon).", "r²SCAN relaxation (16 atoms, 6×6×6 k-mesh, 4 steps): 22 s on 4 vCPUs (Intel Xeon 6975P-C).", "r²SCAN DFPT electron–phonon coupling with its ground state, Boltzmann resistivity and Eliashberg equations (16 atoms, 243 k-points, 9-point q-mesh, 4,608-point fine k- and q-mesh): 5.5 h on 60 vCPUs (Intel Xeon).", "Together these used 327 vCPU-hours."]}}